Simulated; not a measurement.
{"fragment": "Co(CH3CH(CH3)NC(CH2)NCH(CH3)CH3)", "formula": "CoC8H16N2", "face": "CoSi₂(111)", "about": "Part of a network of reactions for the thermal atomic layer deposition of CoSi2 on itself. The slab was cut from the crystal at rev-vdW-DF2's lattice (a = 5.349 Å), and is 10.7 Å thick, with its lowest 50% of atoms held and Si outermost. In rev-vdW-DF2 it had the lowest surface energy of 18 endings of 9 low-index faces that aren't polar, each in its smallest cell, at chemical potentials midway between those of the film's equilibria with its two neighbouring solids. In rev-vdW-DF2's tests of this slab with Cl, CO and an adatom, a finer k-mesh than the energies' moved an energy of adsorption by up to 0.02 eV (1.6%), a wider cell (where the site was the same) by 0.01 eV (1.2%), and more held layers by 0.09 eV (7.5%), where the percentages are of those energies' mean size.", "method": "Plane-wave PAW DFT. rev-vdW-DF2 made the structures and vibrations, from starts that learned potentials proposed, and r²SCAN+rVV10, optB88-vdW and RPBE are single points on those structures. optB88-vdW is close kin to rev-vdW-DF2, so their agreement shows little, and RPBE has no dispersion, so it binds large fragments too weakly. A star marks what is adsorbed. Each fragment is alone in its cell on a clean face, where a film that grows is crowded and rough. Energies are electronic, with no zero-point energy unless they say so. The slab is Co48Si96, with its lowest 72 atoms held, in a cell of 1.49 nm² by 27.5 Å, with a dipole correction. Its k-mesh is 2×2 shifted for structures and 3×3 shifted for energies, which are extrapolated from a Gaussian smearing of 0.2 eV. Each energy had a search for lower electronic states. rev-vdW-DF2's also tested for a magnet, and the other methods have spin only where it found one. Free molecules and solids were relaxed in rev-vdW-DF2 too, in cells and meshes of their own, and each method has one cutoff for them and the slab. Atoms count as bonded within 1.22 times the sum of their covalent radii plus 0.1 Å, and hollows of different stacking aren't told apart. Wavenumbers are with the slab held still, so by the reduced mass the stretch of a bond to one of its atoms is too low, by up to about half where that atom is much the lighter.", "search": "The learned potential PET-MAD relaxed 112 starts, which were made by docking it at random sites. It then tried 96 changes to the lowest. Another learned potential relaxed 144 more starts. DFT relaxed 4 of the proposed structures.", "known_errors": ["Against 9 binding energies of H, O and small molecules on Ru, Rh and Ir, derived from measurements, the mean absolute error was 0.33 eV (29% of the mean size) in rev-vdW-DF2, 0.49 (43%) in r²SCAN+rVV10, 0.33 (29%) in optB88-vdW and 0.29 (25%) in RPBE. In rev-vdW-DF2, all of them were too strong. RPBE's error is mostly that of NH₃ and two alkanes, which it binds too weakly or not at all. In rev-vdW-DF2, 7 differences between them of over 0.2 eV (0.61 on average) were 25% off, and 100% had the right sign. So rev-vdW-DF2 missed our pass mark (0.2 eV and 25%, with differences under 50% off and 85% right in sign). Trends between faces are barely tested. No measured case had a halogen, a precursor or a large ligand, or was on Mo or a compound.", "In all 26 whole reactions that were checked against tabulated enthalpies (of metal halides, carbonyls and RuO₄), all four methods put the way from the gaseous precursor to the film too far uphill, by a mean 1.6 to 1.9 eV a molecule (47% to 57% of the mean size). Their spread doesn't show this error, and how it's shared among the steps is unknown.", "A random 75 early fragments were searched again, about three times as hard and from another seed. In rev-vdW-DF2 that found a state over 0.1 eV lower (3% of a mean formation energy) in 6 of them, by at most 0.8 eV. The larger ones among them had had about 50 to 65 starts on PET-MAD, where later ones have 112."], "first_starts_that_became_something_else_on_PET-MAD": {"CoH(CH3CH(CH3)NC(CH)NCH(CH3)CH3)*": 2, "Co(CH3CH(CH3)NCNCH(CH3)CH3)(CH2)*": 1, "Co(CH3CH(CH3)NC)(CH3CH(CH3)N)(CH2)*": 1}, "formation_energy_eV": {"reaction": "Co(solid) + 8 CH4(g) + 2 NH3(g) → Co(CH3CH(CH3)NC(CH2)NCH(CH3)CH3)* + 11 H2(g)", "rev-vdW-DF2": 5.73, "r²SCAN+rVV10": 6.51, "optB88-vdW": 5.69, "RPBE": 9.16, "range": "3.47 eV, 51% of their mean size (0.82 eV without RPBE)", "signs": "agree"}, "in_rev-vdW-DF2": {"bonded": "Co to 3 Co and 4 Si; C to 1 Si; C to 1 Co; N to 1 Si (×2)", "bonds_to_the_slab_Å": {"Co1–Si(s)": [2.27, 2.27, 2.42, 2.42], "Co1–Co(s)": [2.52, 2.53, 2.53], "C2–Si(s)": [1.94], "C5–Co(s)": [2.05], "N6–Si(s)": [1.81], "N17–Si(s)": [1.81]}, "own_bonds_Å": {"Co1–C5": 2.3, "C2–C5": 1.52, "Co1–N6": 2.05, "C5–N6": 1.49, "N6–C7": 1.5, "C7–C9": 1.53, "C7–C13": 1.53, "Co1–N17": 2.07, "C5–N17": 1.49, "N17–C18": 1.49, "C18–C20": 1.53, "C18–C24": 1.52}, "bader_charge_e": -1.97, "bader_charges_e": {"Co1": 0.09, "C2": -0.59, "C5": 0.39, "N6": -1.31, "C7": 0.32, "C9": 0.02, "C13": 0.02, "N17": -1.32, "C18": 0.33, "C20": 0.02, "C24": 0.02}, "work_function_eV": {"clean": 5.15, "with_it": 4.1}, "d_band_centre_of_the_bonded_atoms_when_clean_eV": -1.25, "largest_move_of_a_slab_atom_Å": 0.17, "poses_and_their_eV_above_it_on_the_structures_mesh": [["Co to 3 Co and 4 Si; C to 1 Si; C to 1 Co; N to 1 Si (×2)", 0.0], ["Co to 3 Co and 4 Si; N to 1 Co and 1 Si; N to 1 Si", 0.09]], "structure_Å": "Co1 0.00 0.00 0.70; C2 -3.65 -0.06 1.84; H3 -3.90 -1.01 2.35; H4 -3.97 0.78 2.47; C5 -2.19 -0.01 1.41; N6 -1.34 -1.19 1.71; C7 -1.19 -1.73 3.10; H8 -1.78 -1.05 3.74; C9 0.26 -1.71 3.54; H10 0.35 -2.07 4.58; H11 0.87 -2.37 2.90; H12 0.69 -0.70 3.49; C13 -1.79 -3.13 3.20; H14 -1.75 -3.48 4.24; H15 -2.84 -3.15 2.86; H16 -1.23 -3.84 2.58; N17 -1.36 1.20 1.70; C18 -1.20 1.78 3.06; H19 -1.32 0.95 3.78; C20 -2.25 2.86 3.34; H21 -3.28 2.48 3.25; H22 -2.14 3.69 2.64; H23 -2.13 3.24 4.37; C24 0.20 2.37 3.21; H25 0.35 3.20 2.50; H26 0.34 2.76 4.23; H27 0.98 1.62 3.00; Si(s) -0.04 -0.01 -1.57; Co(s) 1.00 -1.89 -0.65; Co(s) -2.14 -0.01 -0.64; Co(s) 1.00 1.87 -0.66; Si(s) -1.19 -2.02 0.10; Si(s) -1.19 2.01 0.09; Si(s) 2.19 -0.01 0.11; Si(s) -4.44 -0.01 0.07"}, "run_times": ["a search for a fragment's poses with the learned potential PET-MAD (171 atoms): 1,638 s on 16 vCPUs (AMD EPYC).", "relaxations with a learned potential, and not DFT (171 atoms): 38 s on one shared H100.", "rev-vdW-DF2 relaxation of a slab, 5 runs (144 to 171 atoms): 66 to 1,023 s each on 16 vCPUs (AMD EPYC, Intel Xeon).", "rev-vdW-DF2 single point on a slab, with a search for lower electronic states, 3 runs (144 to 171 atoms): 46 to 1,391 s each on 16 vCPUs (AMD EPYC, Intel Xeon).", "r²SCAN+rVV10 single point on a slab, with a search for lower electronic states, 2 runs (144 to 171 atoms): 345 to 408 s each on 16 vCPUs (AMD EPYC, Intel Xeon).", "optB88-vdW single point on a slab, with a search for lower electronic states, 2 runs (144 to 171 atoms): 118 to 121 s each on 16 vCPUs (AMD EPYC, Intel Xeon).", "RPBE single point on a slab, with a search for lower electronic states, 2 runs (144 to 171 atoms): 65 to 107 s each on 16 vCPUs (AMD EPYC).", "a run of the DFT code that needed more memory (171 atoms): 683 s on 16 vCPUs (AMD EPYC).", "rev-vdW-DF2 single point on a slab, with a search for lower electronic states (171 atoms): 322 s on 32 vCPUs (AMD EPYC).", "rev-vdW-DF2 force constants of an adsorbate by finite differences in the DFT code, 5 runs (171 atoms): 880 to 3,866 s each on 16 vCPUs (AMD EPYC, Intel Xeon)."]}